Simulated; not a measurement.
{"formula": "RuBr3", "space_group": "P6_3/mcm", "property": "magnetic ordering temperature, exchange couplings and magnons", "method": {"name": "r²SCAN linear response, with a classical Monte Carlo", "program": "The DFT code and UppASD 6.0.2"}, "notes": ["These values belong to the calculated collinear order, which may well not be the real one, and another order would have others.", "The spins are turned slightly, with all the electrons free to relax, and the energy is mapped on E = −Σ J e·e over pairs of unit vectors, so a positive J favours parallel spins.", "The model leaves out anisotropy, which can hold a collinear order against a small gain.", "The Curie–Weiss temperature is much rougher than an ordering temperature, and can have the wrong sign where couplings compete.", "A coupling's neighbours are the number of such pairs that an atom of its first site has, on average.", "The remaining notes are on the crystal's structure and ground state.", "A measured crystal that otherwise matches it is reported with a distortion to a lower symmetry, which the calculated one lacks.", "Without a U, r²SCAN+rVV10 can turn an insulating oxide or halide with moments into a metal.", "r²SCAN+rVV10 can give a metal moments that are too large, or that the real one lacks, and can choose the wrong order."], "caution": "Some of these results are doubtful; see the notes after them.", "values": {"curie_temperature_K": null, "mean_field_temperature_K": null, "curie_weiss_temperature_K": 13, "model_keeps_the_order": false, "magnon_bandwidth_meV": null, "mean_spins_with_what_they_induce_μB": {"Ru": 0.26}, "chief_couplings": [{"pair": "Ru–Ru", "distance_Å": 2.9, "neighbours": 2, "J_meV": 0.07}, {"pair": "Ru–Ru", "distance_Å": 5.81, "neighbours": 2, "J_meV": -0.77}, {"pair": "Ru–Ru", "distance_Å": 6.43, "neighbours": 6, "J_meV": 0.26}, {"pair": "Ru–Ru", "distance_Å": 7.06, "neighbours": 12, "J_meV": 0.18}, {"pair": "Ru–Ru", "distance_Å": 8.71, "neighbours": 2, "J_meV": 1.9}, {"pair": "Ru–Ru", "distance_Å": 11.62, "neighbours": 2, "J_meV": -1.33}, {"pair": "Ru–Ru", "distance_Å": 17.43, "neighbours": 2, "J_meV": 0.42}]}, "structure": {"cell": {"a": 6.435, "c": 5.809}, "sites": [["Ru", "2b", 0, 0, 0], ["Br", "6g", 0.3154, 0, 0.25]], "relaxed_in": "r²SCAN+rVV10", "starting_structure": "a calculated one from the Materials Project"}, "ground_state": {"method": "r²SCAN+rVV10", "program": "dft", "energy_above_hull_meV_per_atom": 0, "magnetic_order": "ferromagnetic"}, "notes_on_the_results": {"notes": ["No d or f shell in it has a moment of over 0.25 μB, so the model takes the atoms with the largest moments for its spins. Such moments needn't act as rigid spins, so its temperatures may be far off.", "An oxide or a halide without a gap is often a false metal, whose couplings can be far from the real crystal's.", "In this calculation it is a metal.", "All of one atom's couplings add up to: Ru +3.35 meV. The model fades them out between 12 and 24 Å, and each sum is of the faded ones, though the chief couplings are given whole.", "Cooled in UppASD, the model ends in a spiral or canted state, 1.8 meV per spin below this order. That gain is 52.1% of the cooled state's energy. In that state the Ru–Ru pairs at 6.43 Å that are parallel in this order have a mean cosine of −0.50, and the Ru–Ru pairs at 11.62 Å that are parallel in this order have a mean cosine of −0.81.", "In a classical Monte Carlo (UppASD) the cooled state orders at 11 K, against 25 K in mean field. Since that state isn't the collinear order that was calculated, neither of its temperatures is given as a value. Couplings from small turns may not hold so far from the calculated order, so they suggest only that turning some spins would lower it. In two directions or three the order has next to no stiffness against a slow twist, since its couplings are weak there, or cancel. The Monte Carlo's figure then rests on what little holds the order together, and on the shape of the sample that was simulated, so it isn't given as a value. Whether and where the real crystal orders would also depend on quantum fluctuations and on the anisotropy, which is left out.", "The response is on a k-mesh of 576 points, with a smearing of 0.1 eV.", "A metal's distant couplings converge slowly. In our test on 142 metals of up to 16 atoms, by the force theorem, a k-mesh 1.5 times as fine, with the couplings faded out by 36 Å, changed the mean-field temperature by a median 1%. It changed those stiffnesses and magnon speeds that we would give as values by a median 3%, and one in ten by over 14%, and it reversed the order's stability against small turns in 9 of the metals."]}, "run_times": {"this_property": ["r²SCAN single point (8 atoms, 5×5×5 k-mesh, spin-polarised, light settings): 9 s on 4 vCPUs (AMD EPYC).", "r²SCAN single point with exchange couplings (8 atoms, 576 k-points, spin-polarised): 3.2 min on 8 vCPUs (Intel Xeon).", "UppASD, classical Heisenberg Monte Carlo temperature scan with the model's ground state (2 spins and 562 couplings per cell, supercells of some thousands of spins): 3.6 min on 2 vCPUs (AMD EPYC).", "Together these used 33 vCPU-minutes."]}}